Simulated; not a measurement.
{"formula": "BaSrO2", "space_group": "P4/mmm", "property": "Seebeck coefficient against doping and temperature", "of": {"carriers": "holes"}, "method": {"name": "Boltzmann equation at a constant relaxation time, on r²SCAN's bands with spin–orbit coupling", "program": "The DFT code and BoltzTraP2 26.3.1", "known_error": "In our only tests with gaps over 1 eV in r²SCAN, on three oxides and TiCoSb, whose gaps reach 2.2 eV, it fell short of all 14 measured coefficients, typically by a third."}, "notes": ["BoltzTraP2 interpolated the bands from 260 k-points that symmetry leaves distinct, and misses further points near the edges by about 1 meV.", "Each mass is that of one parabolic band with as many holes and the same conductivity or Seebeck coefficient.", "While one sign of carrier conducts, the coefficient depends on how the relaxation time changes with energy, and not on its length. The second set of values has scattering in proportion to the density of states, which in doped crystals missed measurements by more, nearly always falling short, and sometimes had the wrong sign.", "Doping only moves the Fermi level in the static crystal's bands, which is crude at 10²¹ per cm³. Phonon drag and polarons are left out, and whether the crystal can be so doped or so heated isn't calculated.", "The remaining notes are on the crystal's structure and ground state.", "The gap in r²SCAN is typically 20 to 30% too narrow, by our tests."], "caution": "Some of these results are doubtful; see the notes after them.", "values": {"net_doping_per_cm3": [1e+18, 1e+19, 1e+20, 1e+21], "seebeck_coefficient_microvolt_per_K": {"300 K": [576, 379, 197, 77], "600 K": [692, 495, 302, 143], "900 K": [768, 570, 375, 200]}, "seebeck_coefficient_with_scattering_by_density_of_states_microvolt_per_K": {"300 K": [499, 304, 132, 39], "600 K": [611, 414, 224, 79], "900 K": [678, 480, 286, 118]}, "seebeck_coefficient_by_axis_microvolt_per_K": {"a": {"300 K": [576, 380, 197, 76], "600 K": [691, 493, 300, 140], "900 K": [761, 563, 368, 190]}, "c": {"300 K": [552, 356, 182, 103], "600 K": [746, 551, 367, 243], "900 K": [923, 726, 532, 357]}}, "conductivity_over_relaxation_time_1e18_per_ohm_m_s": {"300 K": [0.026, 0.26, 2.5, 22], "600 K": [0.023, 0.23, 2.3, 21], "900 K": [0.022, 0.22, 2.2, 21]}, "conductivity_over_relaxation_time_by_axis_1e18_per_ohm_m_s": {"a": {"300 K": [0.038, 0.37, 3.6, 32], "600 K": [0.034, 0.34, 3.3, 31], "900 K": [0.031, 0.31, 3.1, 30]}, "c": {"300 K": [0.0019, 0.019, 0.17, 1.7], "600 K": [0.0018, 0.018, 0.18, 2.2], "900 K": [0.0029, 0.029, 0.29, 3.7]}}, "fermi_level_below_the_valence_band_top_eV": {"300 K": [-0.11, -0.04, 0.03, 0.16], "600 K": [-0.28, -0.16, -0.03, 0.14], "900 K": [-0.47, -0.29, -0.11, 0.1]}, "conductivity_mass_in_electron_masses": {"300 K": [1.1, 1.1, 1.1, 1.3], "600 K": [1.2, 1.2, 1.2, 1.3], "900 K": [1.3, 1.3, 1.3, 1.3]}, "seebeck_mass_in_electron_masses": {"300 K": [1.9, 1.9, 2.0, 2.7], "600 K": [2.3, 2.3, 2.4, 2.9], "900 K": [2.8, 2.8, 2.9, 3.2]}, "highest_power_factor_over_relaxation_time_1e10_W_per_m_K2_s": {"300 K": 13, "600 K": 44, "900 K": 84}, "doping_at_that_power_factor_per_cm3": {"300 K": 1e+21, "600 K": 1e+21, "900 K": 1e+21}, "seebeck_coefficient_at_that_power_factor_microvolt_per_K": {"300 K": 77, "600 K": 143, "900 K": 200}, "with_a_coefficient_of_at_least_100_microvolt_per_K": {"highest_power_factor_over_relaxation_time_1e10_W_per_m_K2_s": {"300 K": 12}, "doping_at_that_power_factor_per_cm3": {"300 K": 5e+20}, "seebeck_coefficient_at_that_power_factor_microvolt_per_K": {"300 K": 100}}, "gap_of_these_bands_eV": 2.52}, "structure": {"cell": {"a": 3.8, "c": 5.368}, "sites": [["Ba", "1a", 0, 0, 0], ["Sr", "1d", 0.5, 0.5, 0.5], ["O", "1b", 0, 0, 0.5], ["O", "1c", 0.5, 0.5, 0]], "relaxed_in": "r²SCAN", "starting_structure": "a calculated one from the Materials Project"}, "ground_state": {"method": "r²SCAN", "program": "dft", "energy_above_hull_meV_per_atom": 52, "magnetic_order": "none"}, "notes_on_the_results": {"notes": ["The bands have a gap of 2.52 eV, against a gap of 2.62 eV without spin–orbit coupling.", "Within 0.3 eV of their top, the valence bands have maxima at M (one valley) and at M (one valley, 0.13 eV lower). Valleys with a barrier of under 15 meV between them count as one.", "The values without an axis are for grains of all orientations side by side. It can conduct under 5% as well along c as it does at best, so the coefficient there is of little use.", "The highest power factor is sought among the dopings of 10¹⁷ to 10²¹ per cm³ that give the coefficient the carriers' own sign, and leave the Fermi level within 0.5 eV of the gap. At 300, 600 and 900 K it is still rising at one of those limits. At 300 K its coefficient is under 100 μV/K in size, so the carriers' own conduction of heat would leave a poor thermoelectric.", "The remaining notes are on the crystal's structure and ground state.", "Another structure of this formula, one from the Materials Project in space group R-3m, lies 29 meV per atom below the crystal."]}, "run_times": {"this_property": ["r²SCAN+SOC single point with band energies, 2 runs (4 atoms, 108 k-points): 27 s (bands at 60 k-points) and 28 s (bands at 72 k-points) on 4 vCPUs (Intel Xeon).", "r²SCAN+SOC single point with band energies (4 atoms, 108 k-points, bands at 160 k-points): 9 s on 16 vCPUs (Intel Xeon).", "BoltzTraP2, band interpolation and Boltzmann transport (4 atoms, 8 bands, 260 irreducible k-points): 5 s on 4 vCPUs (AMD EPYC).", "BoltzTraP2, band interpolation and search for valleys (4 atoms, 8 bands, 260 irreducible k-points): 3 s on 4 vCPUs (AMD EPYC).", "Together these used 6.6 vCPU-minutes."]}}